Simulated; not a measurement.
{"formula": "C20H20N4O6S2", "space_group": "P-1", "property": "spin–orbit splittings at the band edges", "method": {"name": "r²SCAN with spin–orbit coupling", "program": "dft", "known_error": "In our tests on 11 semiconductors with no atom heavier than tellurium, r²SCAN's split-off energies were typically 5% under the measured ones (in Carrier and Wei, arXiv:cond-mat/0403409), while its gaps are usually too narrow, and its spin splittings have had only one test against measurement (Sakano et al., arXiv:1205.3005)."}, "notes": ["The bands, and so the gap, were made self-consistent with spin–orbit coupling, with no atom moved.", "The crystal has an inversion, which with time reversal keeps every level twofold, so no band's spins are split.", "Coordinates of k are in the reciprocal axes of the conventional cell.", "The remaining notes are on the crystal's structure and ground state.", "In a crystal of molecules, the gap in r²SCAN+rVV10 was typically 35 to 45% narrower than by G₀W₀ in our tests."], "structure": {"cell": {"a": 6.905, "b": 8.064, "c": 9.382, "alpha": 111.83, "beta": 93, "gamma": 97.71}, "sites": [["C", "2i", 0.036, 0.2293, 0.0672], ["C", "2i", 0.0634, 0.496, 0.9412], ["C", "2i", 0.0748, 0.6352, 0.882], ["C", "2i", 0.1607, 0.223, 0.9524], ["C", "2i", 0.1727, 0.3525, 0.89], ["C", "2i", 0.235, 0.0429, 0.4611], ["C", "2i", 0.2885, 0.0893, 0.3413], ["C", "2i", 0.3176, 0.7477, 0.3429], ["C", "2i", 0.3595, 0.9595, 0.2171], ["C", "2i", 0.3745, 0.7917, 0.2171], ["H", "2i", 0.0247, 0.1269, 0.1162], ["H", "2i", 0.1809, 0.1344, 0.5619], ["H", "2i", 0.2196, 0.848, 0.5564], ["H", "2i", 0.2455, 0.1139, 0.9121], ["H", "2i", 0.2675, 0.347, 0.8008], ["H", "2i", 0.2772, 0.2228, 0.3445], ["H", "2i", 0.2779, 0.5594, 0.4423], ["H", "2i", 0.3981, 0.498, 0.2753], ["H", "2i", 0.4036, 0.9933, 0.1207], ["H", "2i", 0.4255, 0.6903, 0.1206], ["O", "2i", 0.1986, 0.4808, 0.6102], ["O", "2i", 0.2199, 0.8094, 0.7204], ["O", "2i", 0.4392, 0.6654, 0.8315], ["N", "2i", 0.2493, 0.8765, 0.4599], ["N", "2i", 0.3279, 0.589, 0.3529], ["S", "2i", 0.2457, 0.6466, 0.7494]], "relaxed_in": "r²SCAN+rVV10", "starting_structure": "a measured one from the Crystallography Open Database"}, "values": {"r²SCAN_gap_without_the_coupling_eV": 3.11, "r²SCAN_gap_with_the_coupling_eV": 3.11, "valence_top_at": "Γ", "conduction_bottom_at": "zone-boundary point k = (0, 0.5, −0.5)", "valence_spin_splitting_meV": 0, "valence_spin_splitting_coefficient_α_eV_Å": 0, "conduction_spin_splitting_meV": 0, "conduction_spin_splitting_coefficient_α_eV_Å": 0}, "ground_state": {"method": "r²SCAN+rVV10", "program": "dft", "energy_above_hull_meV_per_atom": 185, "magnetic_order": "none"}, "notes_on_the_results": {"notes": ["Without the coupling, the valence edge at Γ has three levels within 237 meV. With it, the second pair of levels there lies 136 meV lower than the first, and the third 237 meV lower. The closest fit to one threefold level has a split-off energy of under 1 meV. That doesn't count as a value, since unrelated levels can fit so small an energy by chance.", "Without the coupling, the conduction edge isn't a threefold level that lies clear of the other bands, so it gets no split-off energy.", "The remaining notes are on the crystal's structure and ground state.", "Its volume ends 8% smaller than in the measured structure from which it began. The calculation leaves out thermal and zero-point expansion."]}, "run_times": {"this_property": ["r²SCAN single point, 2 runs (52 atoms): 7 s (24 k-points) and 27 s (96 k-points) on 16 vCPUs (Intel Xeon).", "r²SCAN single point with band energies, 3 runs (52 atoms, 24 k-points): from 14 s (bands at 15 k-points) to 23 s (bands at 106 k-points) on 16 vCPUs (Intel Xeon), summing to 54 s.", "r²SCAN+SOC single point with band energies (52 atoms, 24 k-points, with a search for the band edges over many further k-points): 28 s on 16 vCPUs (Intel Xeon).", "Together these used 31 vCPU-minutes."]}}